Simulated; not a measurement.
{"step": "CH3C* → CH2C* + H*", "face": "NiAl(110)", "about": "Part of a network of reactions for the thermal atomic layer deposition of NiAl on itself. The slab was cut from the crystal at rev-vdW-DF2's lattice (a = 2.881 Å), and is 6.2 Å thick, with its lowest 50% of atoms held and Al and Ni outermost. In rev-vdW-DF2 it had the lowest surface energy of 8 endings of 5 low-index faces that aren't polar, each in its smallest cell, at chemical potentials midway between those of the film's equilibria with its two neighbouring solids. In rev-vdW-DF2's tests of this slab with Cl, CO and an adatom, a finer k-mesh than the energies' moved an energy of adsorption by up to 0.02 eV (1.2%), a wider cell (where the site was the same) by 0.01 eV (1.1%), and more held layers by 0.04 eV (2.9%), where the percentages are of those energies' mean size.", "method": "Plane-wave PAW DFT in our DFT code. rev-vdW-DF2 made the structures and vibrations, from starts that learned potentials proposed, and r²SCAN+rVV10, optB88-vdW and RPBE are single points on those structures. optB88-vdW is close kin to rev-vdW-DF2, so their agreement shows little, and RPBE has no dispersion, so it binds large fragments too weakly. A star marks what is adsorbed. Each fragment is alone in its cell on a clean face, where a film that grows is crowded and rough. Energies are electronic, with no zero-point energy unless they say so. The slab is Al32Ni32, with its lowest 32 atoms held, in a cell of 0.94 nm² by 22.5 Å, with a dipole correction. Its k-mesh is 2×2 shifted for structures and 3×3 for energies, which are extrapolated from a Gaussian smearing of 0.2 eV. Each energy had a search for lower electronic states. rev-vdW-DF2's also tested for a magnet, and the other methods have spin only where it found one. Wavenumbers are with the slab held still, so by the reduced mass the stretch of a bond to one of its atoms is too low, by up to about half where that atom is much the lighter. Reactants and products are each at their lowest found, and apart, from runs that aren't among those timed here. Atoms count as bonded within 1.22 times the sum of their covalent radii plus 0.1 Å, and hollows of different stacking aren't told apart.", "search": "The learned potential PET-MAD began 18 scans and 40 guesses with the bonds half made, and refined the lowest, which it also tried at 24 other places. Another learned potential climbed from 32 copies of the lowest tops. DFT tried 1 of the lowest paths, and a lower one may exist. Moves between sites and conformers are taken to be faster than the step. One calculator jumped between all these structures, which is the likely cause of any warning on its trajectory's energy.", "known_errors": ["Against 15 barriers of small molecules on Ru, Rh, Ir and NiAl, derived from measurements (three are those of functionals that match molecular beams, one of them RPBE), the mean absolute error was 0.41 eV (46% of the mean size) in rev-vdW-DF2, 0.50 (55%) in r²SCAN+rVV10, 0.35 (39%) in optB88-vdW and 0.16 (18%) in RPBE. On average rev-vdW-DF2 put the 7 from the gas 0.56 eV (77%) too low, the 5 splittings on the surface 0.29 eV (31%) too low and the 3 recombinations 0.28 eV (22%) too high. In rev-vdW-DF2, 29 differences between them of over 0.2 eV (0.87 on average) were 58% off, and 86% had the right sign. So rev-vdW-DF2 missed our pass mark (0.2 eV and 25%, with differences under 50% off and 85% right in sign). RPBE met it. Trends between faces are barely tested. No measured case had a halogen, a precursor or a large ligand, or was on Mo or a silicide.", "A random 162 steps were searched again on PET-MAD alone, about three times as hard and from another seed. In rev-vdW-DF2 its top was over 0.1 eV lower (about 14% of a typical barrier) in 24, and that much higher in 11. Only 10 of the lower ones were converged saddles that lead to the products, and those were at most 0.5 eV lower.", "As a test of the program alone, VASP made r²SCAN+rVV10 single points on the same structures for 1099 steps of smaller fragments without spin. Its barriers differed from our DFT code's by a mean 0.004 eV (0.6% of their mean size), and by at most 0.03."], "outcome": "The top is a saddle that was converged on DFT's forces, with a negative curvature along its mode. DFT relaxations from its two sides gave the structures before and after it. Those could stop at 0.05 eV/Å, so either may be a shelf and no true minimum.", "top_above_the_reactants_eV": {"rev-vdW-DF2": 0.85, "r²SCAN+rVV10": 0.77, "optB88-vdW": 0.94, "RPBE": 1.0, "range": "0.23 eV, 26% of their mean size (0.17 eV without RPBE)"}, "reaction_energy_eV": {"rev-vdW-DF2": 0.25, "r²SCAN+rVV10": 0.12, "optB88-vdW": 0.33, "RPBE": 0.4, "range": "0.28 eV, 102% of their mean size (0.21 eV without RPBE)", "signs": "agree"}, "rates": {"about": "By transition-state theory, at kT/h over the highest in free energy of the top and the two sides, with no tunnelling, diffusion or count of equivalent paths. Where two fragments meet, a constant is per site, and is to be multiplied by both coverages. The adsorbate's atoms vibrate harmonically on a rigid slab, with imaginary modes and those under 50 cm⁻¹ raised to that, which understates the entropy of what is loosely bound.", "°C": [200, 300, 400], "forward": {"rev-vdW-DF2_zero_point_change_to_the_top_eV": -0.14, "rev-vdW-DF2_prefactor_over_the_top_at_300_°C_per_s": "1.8e+12", "log10_rate_constant_per_s": {"rev-vdW-DF2": [4.7, 6.0, 7.0], "r²SCAN+rVV10": [5.5, 6.7, 7.6], "optB88-vdW": [3.7, 5.2, 6.3], "RPBE": [3.1, 4.7, 5.9], "range": [2.4, 2.0, 1.7], "range_without_RPBE": [1.8, 1.5, 1.3]}}, "backward": {"rev-vdW-DF2_zero_point_change_to_the_top_eV": 0.0, "rev-vdW-DF2_prefactor_over_the_top_at_300_°C_per_s": "7.4e+12", "log10_rate_constant_per_s": {"rev-vdW-DF2": [6.4, 7.6, 8.4], "r²SCAN+rVV10": [5.9, 7.2, 8.0], "optB88-vdW": [6.3, 7.5, 8.3], "RPBE": [6.4, 7.6, 8.4], "range": [0.5, 0.4, 0.4], "range_without_RPBE": [0.5, 0.4, 0.4]}}}, "in_rev-vdW-DF2": {"apart": {"CH3C*": "C to 2 Al and 2 Ni", "CH2C*": "C to 2 Al and 2 Ni; C to 1 Ni", "H*": "H to 1 Al and 2 Ni"}, "along_the_path": {"before": {"eV_against_the_top_on_the_structures_mesh": -0.87, "parting_C2–H5_Å": 1.1, "bonded": "C to 2 Al and 2 Ni"}, "top": {"eV_against_the_top_on_the_structures_mesh": 0.0, "parting_C2–H5_Å": 1.64, "bonded": "C to 2 Al and 2 Ni; C to 1 Ni; H to 1 Ni"}, "after": {"eV_against_the_top_on_the_structures_mesh": -0.55, "parting_C2–H5_Å": 2.61, "bonded": "C to 2 Al and 2 Ni; C to 1 Ni; H to 2 Ni"}}, "at_the_top": {"bonds_to_the_slab_Å": {"C1–Ni(s)": [1.92, 1.97], "C1–Al(s)": [2.16, 2.17], "C2–Ni(s)": [2.13], "H5–Ni(s)": [1.53]}, "own_bonds_Å": {"C1–C2": 1.44, "C2–H3": 1.1, "C2–H4": 1.1}, "bader_charge_e": -1.37, "bader_charges_e": {"C1": -1.29, "C2": -0.08, "H3": 0.04, "H4": 0.04, "H5": -0.07}, "work_function_eV": {"clean": 4.89, "with_it": 4.49}, "d_band_centre_of_the_bonded_atoms_when_clean_eV": -1.53, "largest_move_of_a_slab_atom_Å": 0.41, "wavenumbers_cm-1": "919i 160 241 275 345 353 536 847 1025 1028 1185 1441 1784 2943 3008", "structure_Å": "C1 0.00 0.00 0.87; C2 -0.52 -0.75 1.98; H3 -1.35 -0.34 2.58; H4 0.14 -1.39 2.57; H5 -1.41 -2.01 1.42; Al(s) -1.58 1.19 -0.01; Al(s) 1.65 -1.09 -0.01; Ni(s) 1.00 1.41 0.06; Ni(s) -1.03 -1.46 0.04"}}, "run_times": ["a search for a fragment's poses with the learned potential PET-MAD (69 atoms): 142 s on 16 vCPUs (AMD EPYC).", "a search for a step's saddles with the learned potential PET-MAD (69 atoms): 510 s on 16 vCPUs (AMD EPYC).", "rev-vdW-DF2 search for a saddle and its ends in our DFT code, with the learned potential PET-MAD choosing the steps (69 atoms): 247 s on 16 vCPUs (AMD EPYC).", "rev-vdW-DF2 relaxation of a slab in our DFT code (64 atoms): 23 s on 16 vCPUs (AMD EPYC).", "rev-vdW-DF2 single point on a slab in our DFT code, with a search for lower electronic states, 3 runs (64 to 69 atoms): 11 to 156 s each on 16 vCPUs (AMD EPYC).", "r²SCAN+rVV10 single point on a slab in our DFT code, with a search for lower electronic states, 2 runs (64 to 69 atoms): 71 to 94 s each on 16 vCPUs (AMD EPYC).", "optB88-vdW single point on a slab in our DFT code, with a search for lower electronic states, 2 runs (64 to 69 atoms): 18 to 31 s each on 16 vCPUs (AMD EPYC).", "RPBE single point on a slab in our DFT code, with a search for lower electronic states, 2 runs (64 to 69 atoms): 17 to 20 s each on 16 vCPUs (AMD EPYC).", "searches for saddles and their ends with a learned potential, and not DFT (69 atoms): 17 s on one shared H100.", "rev-vdW-DF2 force constants of an adsorbate by finite differences in our DFT code (69 atoms): 222 s on 16 vCPUs (AMD EPYC)."]}